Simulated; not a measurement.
{"formula": "SrPdTeO6", "space_group": "P312", "property": "Seebeck coefficient against doping and temperature", "of": {"carriers": "electrons"}, "method": {"name": "Boltzmann equation at a constant relaxation time, on r²SCAN's bands with spin–orbit coupling", "program": "The DFT code and BoltzTraP2 26.3.1", "known_error": "In our only tests with gaps over 1 eV in r²SCAN, on three oxides and TiCoSb, whose gaps reach 2.2 eV, it fell short of all 14 measured coefficients, typically by a third."}, "notes": ["BoltzTraP2 interpolated the bands from 62 k-points that symmetry leaves distinct, and misses further points near the edges by about 1 meV.", "Each mass is that of one parabolic band with as many electrons and the same conductivity or Seebeck coefficient.", "The values without an axis are for grains of all orientations side by side.", "While one sign of carrier conducts, the coefficient depends on how the relaxation time changes with energy, and not on its length. The second set of values has scattering in proportion to the density of states, which in doped crystals missed measurements by more, nearly always falling short, and sometimes had the wrong sign.", "Doping only moves the Fermi level in the static crystal's bands, which is crude at 10²¹ per cm³. Phonon drag and polarons are left out, and whether the crystal can be so doped or so heated isn't calculated.", "The remaining notes are on the crystal's structure and ground state.", "In our tests on compounds of Rh, Ir, Pd, Pt or Au with oxygen or a halogen, the gap in r²SCAN was typically 30 to 50% narrower than HSE06's, which may itself be too wide."], "caution": "Some of these results are doubtful; see the notes after them.", "values": {"net_doping_per_cm3": [1e+18, 1e+19, 1e+20, 1e+21], "seebeck_coefficient_microvolt_per_K": {"300 K": [-692, -494, -300, -130], "600 K": [-778, -580, -382, -190], "900 K": [-811, -613, -415, -217]}, "seebeck_coefficient_with_scattering_by_density_of_states_microvolt_per_K": {"300 K": [-614, -416, -226, -72], "600 K": [-723, -525, -328, -149], "900 K": [-779, -581, -383, -193]}, "seebeck_coefficient_by_axis_microvolt_per_K": {"a": {"300 K": [-694, -496, -302, -133], "600 K": [-782, -583, -386, -193], "900 K": [-814, -616, -418, -220]}, "c": {"300 K": [-678, -480, -284, -110], "600 K": [-756, -558, -360, -167], "900 K": [-788, -590, -391, -193]}}, "conductivity_over_relaxation_time_1e18_per_ohm_m_s": {"300 K": [0.0097, 0.097, 0.95, 8.5], "600 K": [0.0075, 0.075, 0.75, 6.9], "900 K": [0.0061, 0.061, 0.6, 5.7]}, "conductivity_over_relaxation_time_by_axis_1e18_per_ohm_m_s": {"a": {"300 K": [0.012, 0.12, 1.2, 11], "600 K": [0.0099, 0.099, 0.99, 9.2], "900 K": [0.0081, 0.081, 0.81, 7.6]}, "c": {"300 K": [0.0041, 0.041, 0.4, 3.2], "600 K": [0.0027, 0.027, 0.27, 2.3], "900 K": [0.002, 0.02, 0.2, 1.8]}}, "fermi_level_above_the_conduction_band_bottom_eV": {"300 K": [-0.14, -0.08, -0.02, 0.07], "600 K": [-0.35, -0.23, -0.11, 0.03], "900 K": [-0.57, -0.39, -0.21, -0.02]}, "conductivity_mass_in_electron_masses": {"300 K": [2.9, 2.9, 3.0, 3.3], "600 K": [3.7, 3.7, 3.8, 4.1], "900 K": [4.6, 4.6, 4.7, 5.0]}, "seebeck_mass_in_electron_masses": {"300 K": [4.7, 4.7, 4.7, 5.0], "600 K": [4.5, 4.5, 4.5, 4.4], "900 K": [3.9, 3.9, 3.9, 3.7]}, "highest_power_factor_over_relaxation_time_1e10_W_per_m_K2_s": {"300 K": 14, "600 K": 25, "900 K": 27}, "doping_at_that_power_factor_per_cm3": {"300 K": 8e+20, "600 K": 1e+21, "900 K": 1e+21}, "seebeck_coefficient_at_that_power_factor_microvolt_per_K": {"300 K": -142, "600 K": -190, "900 K": -217}, "gap_of_these_bands_eV": 2.06}, "structure": {"cell": {"a": 5.193, "c": 5.425}, "sites": [["Sr", "1a", 0, 0, 0], ["Pd", "1d", "1/3", "2/3", 0.5], ["Te", "1f", "2/3", "1/3", 0.5], ["O", "6l", 0.3756, 0.0094, 0.7004]], "relaxed_in": "r²SCAN", "starting_structure": "a calculated one, made by putting other elements into a structure from the Materials Project or the Crystallography Open Database and relaxing it with the learned potential PET-OMat"}, "ground_state": {"method": "r²SCAN", "program": "dft", "energy_above_hull_meV_per_atom": 0, "magnetic_order": "none"}, "notes_on_the_results": {"notes": ["The bands have a gap of 2.06 eV, against a gap of 2.11 eV without spin–orbit coupling.", "Within 0.3 eV of their bottom, the conduction bands have minima at a point near k = (0.67, −0.33, 0.18) (2 valleys). Here k is in the reciprocal axes of the conventional cell. Valleys with a barrier of under 15 meV between them count as one.", "The highest power factor is sought among the dopings of 10¹⁷ to 10²¹ per cm³ that give the coefficient the carriers' own sign, and leave the Fermi level within 0.5 eV of the gap. At 600 and 900 K it is still rising at one of those limits."]}, "run_times": {"this_property": ["r²SCAN+SOC single point with band energies, 2 runs (9 atoms, 81 k-points): 13 s (bands at 44 k-points) and 13 s (bands at 50 k-points) on 16 vCPUs (Intel Xeon).", "BoltzTraP2, band interpolation and Boltzmann transport (9 atoms, 14 bands, 62 irreducible k-points): 10 s on 4 vCPUs (AMD EPYC).", "BoltzTraP2, band interpolation and search for valleys (9 atoms, 14 bands, 62 irreducible k-points): 3 s on 4 vCPUs (AMD EPYC).", "Together these used 7.8 vCPU-minutes."]}}